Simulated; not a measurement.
{"formula": "Ba3CuNb2O9", "space_group": "C2/m", "property": "relaxed structure and formation energy", "method": {"name": "r²SCAN+U (U = 3 eV on Cu)", "program": "dft", "known_error": "On oxides, oxysalts and halides of mono- and divalent Cu in our tests, each left out of the fit of its elements' energies, it missed measured formation enthalpies by 0.02 eV per atom on average. Its competing phases and elements may have used one too. Put on one zero, their energies agreed within 0.13 meV per atom in nine of ten, but about one magnetic run in fifty ended in another state."}, "notes": ["A learned potential took the relaxation's first steps, and DFT finished it. No distortion of lower symmetry was looked for, except any that an order of spins or orbitals brings, so the crystal may be unstable against one.", "The hull is built from a list of measured and predicted phases of these elements, in the same method. Most of those were relaxed by a learned potential and then loosely by DFT, which in a few left the potential's cell as it was.", "The energies of the metals with a U, and of O₂, F₂ and Cl₂, each have a shift that is fitted to measured formation enthalpies.", "A label such as Ba1 counts that element's sites, in the structure's order.", "The formation energy is relative to bcc Ba, Cu's fitted energy, bcc Nb and O₂'s fitted energy.", "Our list of phases has no other structure of this formula, so none was compared.", "Its gap is called direct or indirect in the zone of the magnetic cell, which is twice as large as the crystal's primitive cell and folds its bands.", "In our tests on ten oxides and oxychlorides of divalent Cu, the gap in r²SCAN with a U missed measured ones by 0.4 eV on average, and was from 1.0 too narrow to 0.4 too wide.", "r²SCAN+U can choose the wrong magnetic order, or give one to a crystal that really has none.", "With a U, an order of the d orbitals can distort a crystal far more than it really does."], "caution": "Some of these results are doubtful; see the notes after them.", "structure": {"cell": {"a": 10.232, "b": 5.674, "c": 7.125, "beta": 93.56}, "sites": [["Ba", "2a", 0, 0, 0], ["Ba", "4i", 0.3307, 0, 0.6645], ["Cu", "2c", 0, 0, 0.5], ["Nb", "4i", 0.3384, 0, 0.1773], ["O", "2b", 0, 0.5, 0], ["O", "4e", 0.25, 0.25, 0], ["O", "4i", 0.1885, 0, 0.3193], ["O", "8j", 0.0768, 0.251, 0.6739]], "relaxed_in": "r²SCAN+U (U = 3 eV on Cu)", "before_relaxation": {"source": "a calculated one from the Alexandria database", "space_group": "P-3m1", "cell": {"a": 5.855, "c": 7.197}, "sites": [["Ba", "1a", 0, 0, 0], ["Ba", "2d", "1/3", "2/3", 0.336], ["Cu", "1b", 0, 0, 0.5], ["Nb", "2d", "1/3", "2/3", 0.8223], ["O", "3e", 0.5, 0, 0], ["O", "6i", 0.1715, 0.8285, 0.675]]}}, "values": {"formation_energy_eV_per_atom": -2.969, "energy_above_hull_meV_per_atom": 0, "band_gap_eV": 2.23, "gap_is_direct": false, "least_direct_gap_eV": 2.26, "density_g_per_cm3": 6.48, "volume_Å3_per_atom": 13.76, "magnetic_order": "antiferromagnetic", "kind_of_order_is_decided_in_this_method": true, "net_moment_μB_per_formula_unit": 0.0, "dimensions_of_bonding": 3, "is_polar": false, "nearest_neighbours_Å": {"Nb–O": 1.89, "Cu–O": 2.02, "Ba–O": 2.78}, "neighbours": {"Ba1 and Ba2": "12 O at 2.78 to 3.00 Å [BaO₁₂ cuboctahedron]", "Cu": "6 O (4 at 2.02 and 2 at 2.38 Å) [CuO₆ octahedron, uneven bonds]", "Nb": "6 O at 1.89 to 2.14 Å [NbO₆ octahedron, uneven bonds, angles 87 to 94°]", "O1 and O2": "2 Nb at 2.07 to 2.14 Å (180° apart) and 4 Ba at 2.84 to 2.94 Å", "O3": "1 Nb at 1.89 Å, 1 Cu at 2.38 Å (Nb–O–Cu 180°) and 4 Ba (1 at 2.78, 2 at 2.85 and 1 at 2.89 Å)", "O4": "1 Nb at 1.94 Å, 1 Cu at 2.02 Å (Nb–O–Cu 175°) and 4 Ba (2 at 2.88, 1 at 2.97 and 1 at 3.00 Å)"}, "shortest_distances_of_other_pairs_Å": {"Ba–Nb": 3.48, "Ba–Cu": 3.51, "Cu–Nb": 3.95, "Ba–Ba": 3.97}, "lowest_mixture_of_other_formulas": [{"formula": "Ba5Nb4O15", "space_group": "P-3m1", "share_of_atoms": 0.8, "formation_energy_eV_per_atom": -3.303, "structure_is_from": "the Materials Project"}, {"formula": "BaCuO2", "space_group": "Cmcm", "share_of_atoms": 0.133, "formation_energy_eV_per_atom": -1.914, "structure_is_from": "the Materials Project"}, {"formula": "CuO", "space_group": "C2/c", "share_of_atoms": 0.067, "formation_energy_eV_per_atom": -0.813, "structure_is_from": "the Materials Project"}], "energy_above_that_mixture_meV_per_atom": -17}, "notes_on_the_results": {"notes": ["The crystal's relaxation began in space group P-3m1 with 15 atoms in the primitive cell, and didn't keep that symmetry.", "The relaxed crystal is itself among the listed phases, one from our own calculations.", "Occupations of the d shells' natural orbitals, out of 1 for each spin, with U = 3 eV on Cu: Cu, majority 1.00 × 2, 0.99 × 3 and minority 1.00 × 2, 0.99 × 2, 0.30.", "The electrons with a U may settle in several states, and this is the lowest that a search found in this cell. The orbitals with a U have less symmetry than the starting structure, and the atoms were free to follow."]}, "run_times": {"relaxation_and_ground_state": ["The learned potential PET-MAD, first guess at the structure, which DFT may not use (15 atoms): 11 s on 4 vCPUs (AMD EPYC).", "r²SCAN+U single point (15 atoms, 4×4×4 k-mesh, spin-polarised): 16 s on 4 vCPUs (AMD EPYC).", "r²SCAN+U search for the lowest filling of the orbitals, 3 runs (spin-polarised, light settings): from 21 s (30 atoms, 8 k-points) to 2.5 min (15 atoms, 18 k-points) on 4 vCPUs (AMD EPYC), summing to 3.5 min.", "r²SCAN+U single point, 12 runs (15 atoms): from 9 s (48 k-points, light settings) to 30 s (4×4×4 k-mesh, spin-polarised) on 4 vCPUs (AMD EPYC), summing to 4.0 min.", "r²SCAN+U single point, 10 runs (spin-polarised): from 7 s (30 atoms, 25 k-points, light settings) to 65 s (30 atoms, 120 k-points) on 16 vCPUs (AMD EPYC), summing to 3.2 min.", "r²SCAN+U relaxation, 2 runs (15 atoms, spin-polarised, 6 steps): 16 s (4×4×4 k-mesh) and 16 s (48 k-points) on 16 vCPUs (AMD EPYC).", "r²SCAN+U single point with band energies, 3 runs (30 atoms, 120 k-points, spin-polarised): from 54 s (bands at 15 k-points) to 85 s (bands at 113 k-points) on 16 vCPUs (AMD EPYC), summing to 3.7 min.", "Together these used 2.5 vCPU-hours."]}}